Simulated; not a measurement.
{"formula": "Co3Ni7", "space_group": "C2/m", "property": "surface energy and work function", "of": {"face": "(5 1 0)", "termination": "Co3Ni7, with Co3Ni7 at 2.01 Å beneath it as cut"}, "method": {"name": "r²SCAN on a slab", "program": "dft", "known_error": "In our r²SCAN tests on four faces of Fe and Ni, work functions were 0.25 to 1.0 eV too low, and Fe's mean surface energy matched measurement; other magnets' are untested."}, "notes": ["The slab was started in the crystal's magnetic order, and no other was tried at the face.", "The surface stress is rough: in our test on one face of a metal, it went from 0.8 to 1.9 N/m with the mesh and the thickness.", "The moments are sizes, for each element's outermost atoms, however deep those lie. Each is within a sphere whose radius is about 0.4 of its atom's shortest bond, so a change in that bond at the face changes the value by that alone.", "The cut breaks 30.4 Co–Ni (2.43 to 2.51 Å), 24.7 Ni–Ni (2.44 to 2.49 Å) and 1.9 Co–Co (2.39 Å) bonds per nm², for the two new faces together.", "The slab is bare and stoichiometric. A learned potential (PET-OMat) chose its cut and starting positions, from which r²SCAN relaxed it. A reconstruction may have been missed, and no other thickness was tried.", "The remaining notes are on the crystal's structure and ground state.", "r²SCAN puts the magnetic metals Cr, Fe and Co too low in energy beside many of their compounds, so one that has been made can seem unstable, most of all where that element is among its competing phases.", "r²SCAN can give a metal moments that are too large, or that the real one lacks, and can choose the wrong order."], "values": {"surface_energy_J_per_m2": 2.18, "work_function_eV": 4.94, "tensile_surface_stress_averaged_over_directions_N_per_m": 2.2, "outer_atoms_move_out_from_slab_middle_A": {"Co": -0.04, "Ni": -0.04}, "moment_within_spheres_of_topmost_atoms_μB": {"Co": 2.06, "Ni": 0.83}, "their_moment_within_spheres_in_the_crystal_μB": {"Co": 2.02, "Ni": 0.8}}, "structure": {"cell": {"a": 12.503, "b": 3.484, "c": 4.932, "beta": 99.43}, "sites": [["Co", "2a", 0, 0, 0], ["Co", "4i", 0.2034, 0, 0.5995], ["Ni", "2c", 0, 0, 0.5], ["Ni", "4i", 0.1989, 0, 0.0984], ["Ni", "4i", 0.4002, 0, 0.7001], ["Ni", "4i", 0.401, 0, 0.2025]], "relaxed_in": "r²SCAN", "starting_structure": "a calculated one from the Alexandria database", "slab": {"atoms": 60, "thickness_A": 12.1, "surface_cell": {"a": 4.93, "b": 10.72, "gamma": 95.5}}}, "ground_state": {"method": "r²SCAN", "program": "dft", "energy_above_hull_meV_per_atom": 18, "magnetic_order": "ferromagnetic"}, "run_times": {"this_property": ["The learned potential PET-OMat, first guess at the structure, which DFT may not use (10 atoms): 10 s on 4 vCPUs (AMD EPYC).", "The learned potential PET-OMat, screening and relaxations of candidate slabs, 3 runs (at most 96 atoms): from 33 s (1 face) to 2.4 min (16 faces) on 16 vCPUs (AMD EPYC), summing to 3.5 min.", "r²SCAN relaxation in a fixed cell, 2 runs (60 atoms, spin-polarised, cell with vacuum, 4 steps): 10 s (32 k-points) and 10 s (30 k-points) on one H100 GPU.", "r²SCAN single point, 3 runs (spin-polarised): from 8 s (10 atoms, 2,178 k-points) to 12 s (60 atoms, 66 k-points, cell with vacuum) on one H100 GPU, summing to 32 s.", "r²SCAN single point (10 atoms, 2,079 k-points, spin-polarised): 86 s on 16 vCPUs (AMD EPYC).", "r²SCAN relaxation in a fixed cell (60 atoms, 24 k-points, spin-polarised, cell with vacuum, 4 steps): 3.0 min on 16 vCPUs (AMD EPYC).", "r²SCAN single point, 2 runs (spin-polarised): 3.0 min (10 atoms, 2,090 k-points) and 4.4 min (60 atoms, 55 k-points, cell with vacuum) on 16 vCPUs (AMD EPYC).", "Together these used 4.1 vCPU-hours and 52 s of an H100.", "These runs were for 3 cuts of its faces together."]}}